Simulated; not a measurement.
{"formula": "CrAlSi", "space_group": "Fdd2", "property": "plasma frequency and Fermi velocity", "method": {"name": "r²SCAN", "program": "The DFT code and BoltzTraP2 26.3.1", "known_error": "In our tests on 28 metals, its plasma frequencies missed the measured ones by 13% in the median and were mostly too high, most of all in the magnets Fe and FeSn, at 1.7 and 2.6 times the measured."}, "notes": ["BoltzTraP2 interpolated the bands from 450 irreducible k-points. The sums over the Fermi surface are at 300 K, without spin–orbit coupling. The plasma frequency is Drude's, unscreened. All electrons are taken to have one mean free path λ, which isn't calculated. Correlations that make electrons heavier are left out.", "These are the figures of the magnetic order that is given, and can change much with that order.", "The remaining notes are on the crystal's structure and ground state.", "r²SCAN puts the magnetic metals Cr, Fe and Co too low in energy beside many of their compounds, so one that has been made can seem unstable, most of all where that element is among its competing phases.", "r²SCAN can give a metal moments that are too large, or that the real one lacks, and can choose the wrong order."], "values": {"plasma_frequency_eV": 2.71, "rms_fermi_velocity_1e5_m_per_s": 4.14, "resistivity_times_mean_free_path_1e-16_ohm_m2": 30.1, "lowest_plasma_frequency_eV": 2.65, "highest_plasma_frequency_eV": 2.74, "resistivity_times_mean_free_path_along_best_axis_1e-16_ohm_m2": 27.3, "resistivity_times_mean_free_path_along_worst_axis_1e-16_ohm_m2": 32.2, "spin_polarisation_of_current_percent": -100}, "structure": {"cell": {"a": 4.58, "b": 8.453, "c": 7.88}, "sites": [["Cr", "8a", 0, 0, 0], ["Al", "8a", 0, 0, 0.3338], ["Si", "8a", 0, 0, 0.6722]], "relaxed_in": "r²SCAN", "starting_structure": "a calculated one from the Alexandria database"}, "ground_state": {"method": "r²SCAN", "program": "dft", "energy_above_hull_meV_per_atom": 63, "magnetic_order": "ferromagnetic"}, "notes_on_the_results": {"notes": ["The plasma frequency is 2.74 eV along a, 2.73 along c and 2.65 along b, with a root mean square of 2.71.", "The resistivity times λ is 27.3 × 10⁻¹⁶ Ω m² along a, 31.2 along c and 32.2 along b, with a harmonic mean of 30.1.", "The mean plasma frequency is 0.01 eV for the majority spin and 2.71 eV for the minority spin, which add in squares. In these sums the two spins have 0.00 and 0.21 states per eV and atom. With one relaxation time, the current's spin polarisation is 100%, in favour of the minority spin."]}, "run_times": {"this_property": ["r²SCAN single point with band energies, 3 runs (6 atoms, 1,215 k-points, spin-polarised): from 14 s (bands at 171 k-points) to 27 s (bands at 450 k-points) on 16 vCPUs (AMD EPYC), summing to 58 s.", "BoltzTraP2, band interpolation and Boltzmann transport, 2 runs (6 atoms, 7 bands): 12 s (171 irreducible k-points) and 13 s (450 irreducible k-points) on 4 vCPUs (AMD EPYC).", "Together these used 17 vCPU-minutes."]}}